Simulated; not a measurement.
{"formula": "MgZn3O4", "space_group": "Pmn2_1", "property": "point defect", "of": {"defect": "Cr on Mg's site"}, "method": {"name": "r²SCAN supercell at one k-point, searched from several starting structures in PBEsol, relaxed in VASP, given its energies by single points in our DFT code, corrected for its size, and set against HSE06's band edges", "program": "VASP 6.6.1 for the supercells' structures, with our DFT code for their energies, our DFT code for the band edges and the permittivity, and pydefect 0.10.1 for the correction", "known_error": "Twenty-nine levels of Ti to Cu, nearly all in tetrahedral semiconductors, were 0.2 eV from measured ones on average, but both in gaps of over 3.5 eV were 0.8 too high; formation energies were 0.5 eV off for Schottky and Frenkel pairs, nearly all in halides, and a like calculation of neutral oxygen vacancies was 0.8 eV off. All those tests but the oxygen vacancies' had VASP's energies for the supercells, and not our DFT code's. The cells weren't relaxed again in our DFT code, which would usually change the energies only slightly. A capture's relaxation and emission peak are more sensitive to that."}, "notes": ["Charges from +4 to 0 were calculated, in a supercell of 64 atoms whose images lie 10.0 Å apart. There, at one mean-value k-point, away from Γ, VASP relaxed 26 defect structures with PBEsol, and then, with r²SCAN, the best at each charge that the defect held. A relaxation stops, often at its first step in the second functional, once it is predicted to gain under 4 meV more in the first or 8 meV in the second, and that gain is counted. One that runs out of steps may have up to 50 meV left. The size correction (after Kumagai and Oba) uses a static permittivity of 7.6 to 8.5 by axis.", "The remaining notes are on the crystal's structure and ground state.", "The gap of an oxide of Zn, Cd, In or tetravalent Sn in r²SCAN is often half the real one."], "caution": "Some of these results are doubtful; see the notes after them.", "values": {"host_band_gap_eV": 3.2, "stable_charges": [3, 2, 1, 0], "further_charges_may_be_stable": true, "transition_levels": [{"charges": "+3/+2", "above_valence_band_eV": 0.03, "below_conduction_band_eV": 3.17}, {"charges": "+2/+1", "above_valence_band_eV": 2.02, "below_conduction_band_eV": 1.18}, {"charges": "+1/0", "above_valence_band_eV": null, "below_conduction_band_eV": null}], "formation_energy_with_fermi_level_at_valence_band_top_eV": {"+4": -2.84, "+3": -3.24, "+2": -3.21, "+1": -1.19, "0": null}, "formation_energy_with_fermi_level_in_mid_gap_eV": -0.01, "growth_for_these_energies": {"favours_the_defect": "most", "chemical_potentials_from_elements_at_0_K_eV": {"Cr": -1.43, "Mg": -2.67}, "in_equilibrium_with": ["the phases into which the crystal would decompose, in its place", "elemental Zn", "solid ZnO from the Materials Project", "solid ZnCr₂O₄ from the Materials Project"]}, "unpaired_electrons": {"+3": 1, "+2": 2, "+1": 3}, "capture_of_a_carrier": {"charge_before": 1, "captures": "hole", "zero_phonon_line_eV": 2.02, "relaxation_energy_eV": null, "mean_phonon_energy_meV": null, "huang_rhys_factor": null, "classical_barrier_to_nonradiative_capture_eV": null, "emission_peak_if_radiative_eV": null, "emission_width_at_300_K_eV": null}}, "structure": {"cell": {"a": 6.486, "b": 5.617, "c": 5.187}, "sites": [["Mg", "2a", 0, 0.1659, 0], ["Zn", "2a", 0, 0.8307, 0.4997], ["Zn", "4b", 0.2499, 0.3342, 0.5], ["O", "2a", 0, 0.1657, 0.6195], ["O", "2a", 0, 0.8339, 0.1175], ["O", "4b", 0.2487, 0.3326, 0.1178]], "relaxed_in": "r²SCAN", "starting_structure": "a calculated one from the Alexandria database"}, "ground_state": {"method": "r²SCAN", "program": "our DFT code", "energy_above_hull_meV_per_atom": 24, "magnetic_order": "none"}, "notes_on_the_results": {"notes": ["Aligned by the mean electrostatic potential, HSE06's valence-band top lies 0.92 eV below r²SCAN's, and its conduction-band bottom 0.34 eV above r²SCAN's, whose gap is 1.95 eV with the supercell's settings. Unless it is said below, a deep level stays put while those edges move, so its depth changes by that edge's shift.", "The formation energies and levels are from single points in our DFT code with r²SCAN, at the same k-point, on the structures that VASP relaxed: the perfect cell's and the defect's at charges of +4, +3, +2, +1 and 0. The elements' energies are our DFT code's too, as the chemical potentials are. The structures, the spins, the orbitals that decide which states count, the band masses and the relaxation that follows a capture are VASP's. So are r²SCAN's own gap and band edges above.", "The level (+1/0) isn't given: a further electron may well be held like the one before it, but this method can't show how deeply. It isn't known whether the defect can turn negative.", "At a charge of +3, with one unpaired electron and 90% of the atoms' spin on one Cr, it has 4 O at 1.73 Å, where Mg had 4 O at 1.97 Å. At a charge of +2, with two unpaired electrons and 96% of the atoms' spin on one Cr, it has 4 O at 1.80 Å, where Mg had 4 O at 1.97 Å. At a charge of +1, with three unpaired electrons and 95% of the atoms' spin on one Cr, it has 4 O at 1.90 to 1.94 Å, where Mg had 4 O at 1.97 Å.", "These energies put the crystal 24 meV per atom above its competing phases of other formulas, which is within the functional's error, so it is taken as level with them, which narrows the chemical potentials' range or fixes them.", "At a charge of +1 the defect can capture a hole from the valence-band top, which frees 2.02 eV. The energy that the atoms then give to phonons is too sensitive to the small forces that were left on the initial structure, so it isn't given, and nor is what follows from it. Any error in HSE06's gap passes into these energies. Transitions within Cr's own d or f shells weren't calculated.", "At a charge of 0 at least one starting structure didn't settle, or rearranged the whole cell, and is left out. Where Cr has a partly filled d or f shell, its levels are less sure, since r²SCAN misplaces such a shell. That near the valence-band top, and at so high a charge, (+3/+2) may not lie in the gap at all, given the error of the correction for the cell's size.", "These further numbers aren't settled. By r²SCAN's own states, at +4, +3, +2, +1 and 0, (+1/0) lies 0.05 eV inside the conduction band.", "These numbers aren't settled, and are only for information. With the Fermi level at the valence-band top, the formation energy came out at 1.96 eV or less at a charge of 0. A bound isn't a run's energy, but that of the next charge with a weakly bound carrier added.", "O₂ is taken as no richer than at 1000 K and 1 bar, and all else is at 0 K. With the Fermi level less than 1.61 eV above the valence-band top its energy is below zero, so it would form until it had pushed the Fermi level back.", "At a charge of +4, where it isn't stable, the last carriers may be the band's own, which only so small a cell holds near the defect. The size correction reaches 4.6 eV, so the energy at a charge of +4 and +3 is less sure. The level (+3/+2) lies inside r²SCAN's own valence band, and would leave the gap if it moved with that edge to HSE06's. Only the nearest neighbours are listed, so longer bonds may be left out. HSE06 often makes so wide a gap too narrow, by a few tenths of an eV or, in the widest, by over 2 eV, so levels may lie further from one edge or both than is given, and one just inside the true gap may be missed. The edges' error also passes into the formation energies of charged states, and of those with a shallow or localised carrier."]}, "run_times": {"this_property": ["Our DFT code, r²SCAN single point, 7 runs: from 11 s (16 atoms, 48 k-points) to 76 s (64 atoms, 1 k-point, spin-polarised) on 4 vCPUs, summing to 6.4 min.", "Our DFT code, HSE06 single point with band energies (16 atoms, 54 k-points, bands at 1 k-point): 48 s on 16 vCPUs (AMD EPYC).", "Our DFT code, r²SCAN single point with band energies (16 atoms, 108 k-points, bands at 4 k-points): 14 s on 4 vCPUs (AMD EPYC).", "Our DFT code, r²SCAN DFPT Γ-point phonons, permittivity and Born charges with their ground state (16 atoms, 96 k-points, further k-points of its own for the field's response): 77 s on 16 vCPUs (AMD EPYC).", "pydefect, finite-size charge corrections, 25 runs: 1 to 3 s each on 4 vCPUs, summing to 51 s.", "Its runs, timed or not, include those on the perfect crystal, and any on an element, but not those behind its hull of competing phases."]}}